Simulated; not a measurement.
{"formula": "NiRhAu2", "space_group": "P4mm", "property": "magnetocrystalline anisotropy and orbital moments", "method": {"name": "r²SCAN with spin–orbit coupling, in the projected form, by second variation, summed by tetrahedra", "program": "dft", "known_error": "On 20 ferromagnetic metals in our tests, given their measured structures and orders, it had the measured easy direction for 16 and the anisotropy constant within a factor of two for 10, but another order can reverse its sign. r²SCAN has no unique form for spins that can tilt. On 60 random magnets with small cells, in the DFT code but with smearing, older PAW data and coarser k-meshes, the spin–orbit part in its multicollinear form, which we trust less, differed from the projected form's by a median of 21%, and had the other sign for 6. In the projected form, second variation came within 10% of self-consistent runs for 56 of the 58 of those that had both."}, "notes": ["The anisotropy field is 2K/M, the magnetic hardness is √(K/μ₀M²), and the bound on the energy product is for a coercivity as large as that field.", "With so heavy an element, second variation can be a third off a self-consistent result.", "The anisotropy is for 0 K, and includes the dipolar energy. We haven't tested the orbital moments against measurements.", "An element's sites are numbered as they come in the structure.", "The remaining notes are on the crystal's structure and ground state.", "The magnetic orders were compared without spin–orbit coupling, which is strong on Rh, and can change which is lowest.", "r²SCAN can give a metal moments that are too large, or that the real one lacks, and can choose the wrong order."], "caution": "The crystal's structure or ground state is in some doubt; see the notes after the results.", "structure": {"cell": {"a": 2.798, "c": 7.651}, "sites": [["Ni", "1a", 0, 0, 0], ["Rh", "1b", 0.5, 0.5, 0.2016], ["Au", "1a", 0, 0, 0.4711], ["Au", "1b", 0.5, 0.5, 0.7616]], "relaxed_in": "r²SCAN", "starting_structure": "a calculated one from the Alexandria database"}, "values": {"anisotropy_constant_MJ_per_m3": 1.14, "anisotropy_energy_meV_per_magnetic_atom": 0.21, "easy_axis": "c", "direction_is_clear_of_the_k_point_error": true, "anisotropy_field_T": 8.1, "magnetic_hardness_parameter": 3.39, "bound_on_the_energy_product_kJ_per_m3": 25, "spin_magnetisation_T": 0.35, "orbital_moments_μB": {"spins along c": {"Ni": 0.065, "Rh": 0.069, "Au1": 0.014}, "spins along a": {"Ni": 0.053, "Rh": 0.063, "Au1": 0.011}}}, "ground_state": {"method": "r²SCAN", "program": "dft", "energy_above_hull_meV_per_atom": 66, "magnetic_order": "ferromagnetic", "kind_of_order_is_decided_in_this_method": false}, "notes_on_the_results": {"notes": ["Spin–orbit coupling is added to the collinear state by second variation. In r²SCAN the spin moments within atomic spheres are Ni 0.94, Rh 0.93 μB. The magnetic atoms are taken to be those of Ni and Rh.", "The easy axis is c. Spins at right angles to it, along a, cost 0.214 meV per magnetic atom more, so K = 1.14 MJ/m³, to within about 0.11 from the k-points and how they are summed.", "In meV per magnetic atom, the energy along a less that along c is made of +0.211 from spin–orbit coupling in second variation with smearing, +0.011 from removing the smearing and −0.008 from the dipolar fields between the atoms (without a sample's shape). Half the change in each element's spin–orbit energy is Ni +0.032, Rh +0.121, Au +0.028. That splits what two elements cause together equally between them, and would add up to the first part if second order were exact.", "Orbital moments are means over a site's atoms, projected on orthogonalised (Löwdin) atomic orbitals, in second variation, and positive where parallel to the atom's spin.", "The dipolar part is summed over the spin density of the run without spin–orbit coupling. It leaves out each atom's field on itself, taking an atom to be all the points that lie nearest to it.", "In its projected form, r²SCAN sees the spin density only along the direction that is being tested, so a tilt of the spins away from that direction has no exchange field.", "The finest k-mesh has 22,815 points. The directions' energies are summed on it by tetrahedra, which have no smearing but converge more slowly with the k-mesh. The density, the spin and orbital moments and the elements' shares have a Gaussian smearing of 0.1 eV. The PAW data and the cutoff, of 528 eV, are the defaults of the DFT code.", "The remaining notes are on the crystal's structure and ground state.", "The magnetic order is undecided, since the lowest states are too close to rank with confidence."]}, "run_times": {"this_property": ["r²SCAN single point (4 atoms, 845 k-points, spin-polarised): 31 s on 4 vCPUs (Intel Xeon).", "NumPy and SciPy, dipolar sum over the spin density: 3 s on 4 vCPUs (Intel Xeon).", "r²SCAN single point with force-theorem magnetic anisotropy, continued from the converged state, 2 runs (4 atoms, 845 k-points, spin-polarised): 4.4 min (6,760-point k-mesh for the non-self-consistent bands) and 9.0 min (22,815-point k-mesh for the non-self-consistent bands) on 4 vCPUs (Intel Xeon).", "Together these used 56 vCPU-minutes."]}}